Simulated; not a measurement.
{"step": "CH3C(C)CHC(CH2)CH2* → CH3C(C)CC(CH2)CH2* + H*", "face": "Ru(10-15)", "about": "Part of a network of reactions for the thermal atomic layer deposition of Ru on itself. The slab was cut from the crystal at rev-vdW-DF2's lattice (a = 2.711, c = 4.276 Å), and is 7.2 Å thick, with its lowest 50% of atoms held. It has narrow (0001) terraces, between steps of both close-packed sorts. In rev-vdW-DF2's tests of this slab with Cl, CO and an adatom, a finer k-mesh than the energies' moved an energy of adsorption by up to 0.01 eV (0.6%), a wider cell (where the site was the same) by 0.01 eV (0.6%), and more held layers by 0.13 eV (7.0%), where the percentages are of those energies' mean size.", "method": "Plane-wave PAW DFT in our DFT code. rev-vdW-DF2 made the structures and vibrations, from starts that learned potentials proposed, and r²SCAN+rVV10, optB88-vdW and RPBE are single points on those structures. optB88-vdW is close kin to rev-vdW-DF2, so their agreement shows little, and RPBE has no dispersion, so it binds large fragments too weakly. A star marks what is adsorbed. Each fragment is alone in its cell on a clean face, where a film that grows is crowded and rough. Energies are electronic, with no zero-point energy unless they say so. The slab is Ru80, with its lowest 40 atoms held, in a cell of 1.35 nm² by 25 Å, with a dipole correction. Its k-mesh is 2×2 shifted for structures and 3×3 for energies, which are extrapolated from a Gaussian smearing of 0.2 eV. Each energy had a search for lower electronic states. rev-vdW-DF2's also tested for a magnet, and the other methods have spin only where it found one. Wavenumbers are with the slab held still, so by the reduced mass the stretch of a bond to one of its atoms is too low, by up to about half where that atom is much the lighter. Reactants and products are each at their lowest found, and apart, from runs that aren't among those timed here. Atoms count as bonded within 1.22 times the sum of their covalent radii plus 0.1 Å, and hollows of different stacking aren't told apart.", "search": "The learned potential PET-MAD began 18 scans and 40 guesses with the bonds half made, and refined the lowest, which it also tried at 24 other places. Another learned potential climbed from 32 copies of the lowest tops. DFT tried 1 of the lowest paths, and a lower one may exist. Moves between sites and conformers are taken to be faster than the step. One calculator jumped between all these structures, which is the likely cause of any warning on its trajectory's energy.", "known_errors": ["Against 15 barriers of small molecules on Ru, Rh, Ir and NiAl, derived from measurements (three are those of functionals that match molecular beams, one of them RPBE), the mean absolute error was 0.41 eV (46% of the mean size) in rev-vdW-DF2, 0.50 (55%) in r²SCAN+rVV10, 0.35 (39%) in optB88-vdW and 0.16 (18%) in RPBE. On average rev-vdW-DF2 put the 7 from the gas 0.56 eV (77%) too low, the 5 splittings on the surface 0.29 eV (31%) too low and the 3 recombinations 0.28 eV (22%) too high. In rev-vdW-DF2, 29 differences between them of over 0.2 eV (0.87 on average) were 58% off, and 86% had the right sign. So rev-vdW-DF2 missed our pass mark (0.2 eV and 25%, with differences under 50% off and 85% right in sign). RPBE met it. Trends between faces are barely tested. No measured case had a halogen, a precursor or a large ligand, or was on Mo or a silicide.", "A random 162 steps were searched again on PET-MAD alone, about three times as hard and from another seed. In rev-vdW-DF2 its top was over 0.1 eV lower (about 14% of a typical barrier) in 24, and that much higher in 11. Only 10 of the lower ones were converged saddles that lead to the products, and those were at most 0.5 eV lower.", "As a test of the program alone, VASP made r²SCAN+rVV10 single points on the same structures for 1099 steps of smaller fragments without spin. Its barriers differed from our DFT code's by a mean 0.004 eV (0.6% of their mean size), and by at most 0.03."], "outcome": "The top is a saddle that was converged on DFT's forces, with a negative curvature along its mode. DFT relaxations from its two sides gave the structures before and after it. Those could stop at 0.05 eV/Å, so either may be a shelf and no true minimum.", "top_above_the_reactants_eV": {"rev-vdW-DF2": 0.7, "r²SCAN+rVV10": 0.75, "optB88-vdW": 0.85, "RPBE": 0.85, "range": "0.15 eV, 19% of their mean size (0.15 eV without RPBE)"}, "reaction_energy_eV": {"rev-vdW-DF2": 0.06, "r²SCAN+rVV10": 0.05, "optB88-vdW": 0.18, "RPBE": 0.15, "range": "0.13 eV, 118% of their mean size (0.13 eV without RPBE)", "signs": "agree"}, "rates": {"about": "By transition-state theory, at kT/h over the highest in free energy of the top and the two sides, with no tunnelling, diffusion or count of equivalent paths. Where two fragments meet, a constant is per site, and is to be multiplied by both coverages. The adsorbate's atoms vibrate harmonically on a rigid slab, with imaginary modes and those under 50 cm⁻¹ raised to that, which understates the entropy of what is loosely bound.", "°C": [200, 300, 400], "forward": {"rev-vdW-DF2_zero_point_change_to_the_top_eV": -0.19, "rev-vdW-DF2_prefactor_over_the_top_at_300_°C_per_s": "1.5e+13", "log10_rate_constant_per_s": {"rev-vdW-DF2": [7.6, 8.7, 9.5], "r²SCAN+rVV10": [7.1, 8.3, 9.1], "optB88-vdW": [6.0, 7.4, 8.3], "RPBE": [6.1, 7.4, 8.4], "range": [1.6, 1.3, 1.2], "range_without_RPBE": [1.6, 1.3, 1.2]}}, "backward": {"rev-vdW-DF2_zero_point_change_to_the_top_eV": -0.02, "rev-vdW-DF2_prefactor_over_the_top_at_300_°C_per_s": "7.4e+12", "log10_rate_constant_per_s": {"rev-vdW-DF2": [6.2, 7.4, 8.2], "r²SCAN+rVV10": [5.5, 6.9, 7.8], "optB88-vdW": [5.8, 7.1, 8.0], "RPBE": [5.6, 6.9, 7.8], "range": [0.7, 0.5, 0.4], "range_without_RPBE": [0.7, 0.5, 0.4]}}}, "in_rev-vdW-DF2": {"apart": {"CH3C(C)CHC(CH2)CH2*": "C to 3 Ru; C to 1 Ru (×5); H to 1 Ru", "CH3C(C)CC(CH2)CH2*": "C to 4 Ru; C to 1 Ru (×2); C to 2 Ru (×3)", "H*": "H to 2 Ru"}, "along_the_path": {"before": {"eV_against_the_top_on_the_structures_mesh": -0.52, "parting_C7–H8_Å": 1.13, "bonded": "C to 4 Ru; C to 1 Ru (×4); C to 2 Ru"}, "top": {"eV_against_the_top_on_the_structures_mesh": 0.0, "parting_C7–H8_Å": 1.64, "bonded": "C to 4 Ru; C to 1 Ru (×2); C to 2 Ru (×3); H to 1 Ru"}, "after": {"eV_against_the_top_on_the_structures_mesh": -0.57, "parting_C7–H8_Å": 2.98, "bonded": "C to 4 Ru; C to 1 Ru (×2); C to 2 Ru (×3); H to 3 Ru"}}, "at_the_top": {"bonds_to_the_slab_Å": {"C1–Ru(s)": [2.06, 2.22, 2.23, 2.43], "C2–Ru(s)": [2.29], "C7–Ru(s)": [2.15, 2.17], "H8–Ru(s)": [1.67], "C9–Ru(s)": [2.11], "C10–Ru(s)": [2.29, 2.41], "C13–Ru(s)": [2.27, 2.39]}, "own_bonds_Å": {"C1–C2": 1.48, "C2–C3": 1.51, "C2–C7": 1.45, "C7–C9": 1.5, "C9–C10": 1.46, "C9–C13": 1.46}, "bader_charge_e": -1.19, "bader_charges_e": {"C1": -0.55, "C2": -0.05, "C3": 0.02, "C7": -0.24, "C9": -0.08, "C10": -0.23, "C13": -0.23}, "work_function_eV": {"clean": 4.87, "with_it": 4.34}, "d_band_centre_of_the_bonded_atoms_when_clean_eV": -1.43, "largest_move_of_a_slab_atom_Å": 0.15, "wavenumbers_cm-1": "846i 112 129 147 162 245 259 273 299 319 357 396 439 490 516 554 592 631 655 673 790 868 878 926 950 965 988 1001 1156 1199 1224 1279 1345 1367 1374 1423 1429 1783 2795 2855 2929 2983 3034 3041 3047", "structure_Å": "C1 0.00 0.00 0.10; C2 -1.10 -0.21 1.07; C3 -1.10 0.67 2.31; H4 -0.15 0.50 2.85; H5 -1.12 1.74 2.04; H6 -1.92 0.45 2.99; C7 -2.02 -1.32 0.94; H8 -1.24 -2.75 0.74; C9 -3.30 -1.49 1.69; C10 -3.88 -2.82 1.87; H11 -4.73 -2.89 2.55; H12 -3.16 -3.65 1.97; C13 -4.23 -0.37 1.86; H14 -3.78 0.65 1.94; H15 -5.07 -0.52 2.54; Ru(s) -0.44 1.51 -1.48; Ru(s) -0.13 -1.22 -1.55; Ru(s) 1.73 1.70 -0.13; Ru(s) 2.00 -0.92 -0.13; Ru(s) -2.49 -0.03 -0.74; Ru(s) -2.13 -2.75 -0.67; Ru(s) -4.57 -1.66 0.01; Ru(s) -4.18 -4.37 0.05; Ru(s) -4.78 1.08 0.04"}}, "run_times": ["a search for a fragment's poses with the learned potential PET-MAD (95 atoms): 1,107 s on 16 vCPUs (Intel Xeon).", "a search for a step's saddles with the learned potential PET-MAD (95 atoms): 441 s on 16 vCPUs (AMD EPYC).", "rev-vdW-DF2 search for a saddle and its ends in our DFT code, with the learned potential PET-MAD choosing the steps (95 atoms): 1,016 s on 16 vCPUs (Intel Xeon).", "rev-vdW-DF2 relaxation of a slab in our DFT code (80 atoms): 45 s on 16 vCPUs (AMD EPYC).", "rev-vdW-DF2 single point on a slab in our DFT code, with a search for lower electronic states, 3 runs (80 to 95 atoms): 31 to 407 s each on 16 vCPUs (AMD EPYC).", "r²SCAN+rVV10 single point on a slab in our DFT code, with a search for lower electronic states, 2 runs (80 to 95 atoms): 170 to 912 s each on 16 vCPUs (AMD EPYC, Intel Xeon).", "optB88-vdW single point on a slab in our DFT code, with a search for lower electronic states, 2 runs (80 to 95 atoms): 45 to 197 s each on 16 vCPUs (AMD EPYC, Intel Xeon).", "RPBE single point on a slab in our DFT code, with a search for lower electronic states, 2 runs (80 to 95 atoms): 39 to 56 s each on 16 vCPUs (AMD EPYC).", "searches for saddles and their ends with a learned potential, and not DFT (95 atoms): 18 s on one shared H100.", "rev-vdW-DF2 force constants of an adsorbate by finite differences in our DFT code, 3 runs (95 atoms): 680 to 1,300 s each on 16 vCPUs (AMD EPYC, Intel Xeon)."]}